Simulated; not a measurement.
{"formula": "CaY2SnO6", "space_group": "R3", "property": "band gap under pressure", "method": {"name": "r²SCAN, from cells of slightly less and more volume with the shape and atoms relaxed, at 0 K", "program": "dft", "known_error": "In our tests of r²SCAN on nine mostly stiff crystals without moments, the gap's dE/d ln V was on average 1.0 eV from the measured one and its dE/dP 7 meV per GPa, though a soft crystal's error per GPa can be many times that."}, "notes": ["The slopes leave out spin–orbit coupling, which can change them.", "The remaining notes are on the crystal's structure and ground state.", "The gap in r²SCAN is typically 20 to 30% too narrow, by our tests."], "values": {"gap_slope_with_pressure_meV_per_GPa": 42.4, "gap_slope_with_log_volume_eV": -5.67, "least_direct_gap_slope_with_log_volume_eV": -5.93, "hydrostatic_bulk_modulus_GPa": 134}, "structure": {"cell": {"a": 5.678, "c": 14.918}, "sites": [["Ca", "3a", 0, 0, 0], ["Y", "3a", 0, 0, 0.2184], ["Y", "3a", 0, 0, 0.7219], ["Sn", "3a", 0, 0, 0.5111], ["O", "9b", 0.0051, 0.3704, 0.7792], ["O", "9b", 0.0553, 0.6689, 0.2723]], "relaxed_in": "r²SCAN", "starting_structure": "a calculated one from the Alexandria database"}, "ground_state": {"method": "r²SCAN", "program": "dft", "energy_above_hull_meV_per_atom": 58, "band_gap_eV": 4.26, "band_gap_with_spin_orbit_eV": 4.26, "magnetic_order": "none"}, "notes_on_the_results": {"notes": ["With 2% less and more volume (steps of 0.02 in ln V), and the shape and atoms relaxed, the pressure changes by +2.78 and −2.58 GPa, which is a bulk modulus of 134 GPa. Each 1% of volume changes a by 0.23% and c by 0.54%.", "The r²SCAN gap changes by +113 meV when squeezed and by −114 meV when stretched, so dE/d ln V is −5.67 eV and dE/dP is 42.4 meV per GPa.", "The least direct gap changes by +115 meV when squeezed and by −122 meV when stretched, so its dE/d ln V is −5.93 eV and its dE/dP is 44.3 meV per GPa."]}, "run_times": {"this_property": ["r²SCAN relaxation in a fixed cell, 5 runs (10 atoms, 320 k-points): from 9 s (3 steps) to 13 s (5 steps) on 16 vCPUs (AMD EPYC), summing to 53 s.", "r²SCAN single point with band energies, 3 runs (10 atoms, 4×4×4 k-mesh, bands at 44 k-points): 10 s each on 4 vCPUs (AMD EPYC), summing to 30 s.", "Together these used 16 vCPU-minutes."]}}